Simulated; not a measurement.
{"property": "XPS core-level shifts at a defect", "host": "4H-SiC", "formula": "SiC", "space_group": "P6_3mc", "defect": "Sc on a site of Si next to an interstitial H", "symbol": "Sc_Si–H_i(-2)", "charge": -2, "series": ["Core-level shifts of Sc in 4H-SiC", "Core-level shifts of the host's atoms around a guest on a site of Si next to an interstitial H in 4H-SiC"], "method": "Every value is calculated by DFT, and not measured, in the plane-wave PAW program VASP 6.6.1. The cell has 160 sites, on a lattice from r²SCAN in our DFT code, with one mean-value k-point, a cutoff of 410 eV and the PAW files C, H, Sc_sv and Si_GW. The start is the lowest state of this charge in an earlier search of many sites, shapes and spins, in r²SCAN and HSE06. Its relaxation is in the meta-GGA r²SCAN, as a closed shell. That state's bonds, charges and core levels are used to choose at most three atoms, within 5.5 Å of the defect. On that structure, r²SCAN, the screened hybrid HSE06 and the GGA PBEsol give each one's binding energy as the difference of two total energies (ΔSCF), without and with a whole core hole. Its electron leaves the cell, the valence electrons relax, and the atoms and the other core electrons are held. The hole has no spin, and there is no spin–orbit coupling. Such an energy holds a constant of the PAW file, so only its shift is given, from a reference in the same supercell. Our own code aligns each cell with the perfect one by its far atoms' core levels, and takes out the potential of a charged defect's images, as Kumagai and Oba's point charges (Phys. Rev. B 89, 195205) in the crystal's calculated static permittivity. Bader charges are from critic2, with the smooth valence density summed in the whole density's basins, so they can differ from all-electron ones. The warm-ups start from neutral atoms' density, which in a charged cell draws a harmless warning from VASP's mixer (BRMIX).", "definitions": "A positive shift is to a higher binding energy. It's that between two peaks of one sample, with one Fermi level, in the limit of few defects. A defect that moves the Fermi level also moves all the peaks together, which isn't counted. A charged defect's own potential is counted, with no screening by free carriers or by a nearby defect of the other sign. The initial-state part is from the Kohn–Sham core level in the ground state, and the screening part is the rest, which is negative where the electrons screen the hole better than at the reference. The final state is the one that an SCF with a closed shell reached, and there are no satellites, widths or intensities. Few atoms lie beside a dilute defect, so a shift doesn't show that its peak could be seen. A small v is a vacancy.", "lab_check": "This method missed its lab check, whose mark was a mean miss of 25%. On 36 shifts of a host's atom with one or two known bonds changed, r²SCAN's mean miss was 0.63 eV, or 56% of the measured shifts' mean size (59% in HSE06 and 52% in PBEsol). Of the 34 that were measured at 0.3 eV or more, it gave 33 the right sign and 1 almost no shift, but it gave the smaller shift of Si–H in silicon the wrong sign. All are lines of O, C, Si, Ge or As, so no metal's line was checked, and none was measured at a lone defect in a bulk crystal. They are of the same bond at a surface, at an interface or in a film, where its strain, screening and charge differ. Our shift was too large in 13 of the 14 where our defect was charged (mostly O–H), and too small in 15 of the 22 where it was neutral. On 6 shifts between two forms of a guest, mostly in heavily doped or implanted samples, r²SCAN's mean miss was 2.55 eV (89%), with every sign right. Most of that miss is from two shifts in SiO₂ between forms of opposite charge, which it made about 2.5 times too large.", "known_error": "In our tests in r²SCAN, a cell about twice as large moved 35 shifts at 16 charged defects by a mean 0.02 eV (1.5% of their mean size) and at most 0.08, and 12 shifts at 6 neutral ones by a mean 0.04 eV (6%) and at most 0.15, at a deep defect in silicon. A cutoff of 600 eV with harder PAW files for the light elements moved 20 shifts by a mean 0.01 eV (0.7%). Like atoms' core levels in the perfect cells differ by up to 0.04 eV, and mostly by under 0.01, so a shift of under 0.1 eV means little. Searching 61 defects again, with three times the random moves, found a lower state at 7 of their 183 stable charges (4%).", "notes": ["H has no core level.", "In our tests on a few gas molecules, the frozen core of this PAW file for Si made Si 2p shifts about 10% larger than all-electron ΔSCF's in PySCF with bonds to F or Cl, and about 20% with bonds to O."], "lines": [{"line": "Sc 2p", "atom": "Sc2", "which": "the defect's own Sc", "neighbours_in_r²SCAN": "1 H at 1.84 Å and 4 C at 2.12 to 2.16 Å", "Bader_charge_in_r²SCAN_e": 1.7, "against": "the line of Sc_Si(-1) in the same crystal", "shift_eV": {"r²SCAN": -0.62, "HSE06": -0.65, "PBEsol": -0.59}, "agreement_between_methods": "The three methods agree on the sign. They span 0.06 eV, or 10% of their mean size.", "parts_in_r²SCAN_eV": {"initial_state": -0.63, "screening": 0.01}, "alignment_and_images_included_in_r²SCAN_eV": -0.32, "reference_sites_in_r²SCAN": [{"neighbours": "4 C at 2.11 to 2.14 Å", "Bader_charge_e": 1.7}]}, {"line": "C 1s", "atom": "C7", "which": "the C whose bonds the defect changes most, or one of several such, which is on or near a site of its own, 2.1 Å from the nearest part of the defect", "neighbours_in_r²SCAN": "3 Si at 1.80 to 1.83 Å and 1 Sc at 2.13 Å", "Bader_charge_in_r²SCAN_e": -2.64, "against": "the line of C on the same kind of site in the perfect crystal", "shift_eV": {"r²SCAN": -1.95, "HSE06": -1.98, "PBEsol": -1.84}, "shift_from_the_mean_line_of_all_its_sites_eV": {"r²SCAN": -1.97, "HSE06": -2.0, "PBEsol": -1.87}, "agreement_between_methods": "The three methods agree on the sign. They span 0.14 eV, or 7% of their mean size.", "parts_in_r²SCAN_eV": {"initial_state": -1.87, "screening": -0.08}, "alignment_and_images_included_in_r²SCAN_eV": -0.64, "reference_sites_in_r²SCAN": [{"is_this_atom's": true, "share": 0.5, "neighbours": "4 Si at 1.88 to 1.90 Å", "Bader_charge_e": -2.73, "shift_from_the_mean_eV": -0.03}, {"share": 0.5, "neighbours": "4 Si at 1.89 Å", "Bader_charge_e": -2.73, "shift_from_the_mean_eV": 0.03}]}, {"line": "Si 2p", "atom": "Si5", "which": "of the Si at and around the defect, the one with the largest initial-state shift, which is on or near a site of its own, 1.8 Å from the nearest part of the defect", "neighbours_in_r²SCAN": "4 C at 1.83 to 1.93 Å", "Bader_charge_in_r²SCAN_e": 2.75, "against": "the line of Si on the same kind of site in the perfect crystal", "shift_eV": {"r²SCAN": -0.97, "HSE06": -0.97, "PBEsol": -0.95}, "shift_from_the_mean_line_of_all_its_sites_eV": {"r²SCAN": -0.98, "HSE06": -0.99, "PBEsol": -0.97}, "agreement_between_methods": "The three methods agree on the sign. They span 0.02 eV, or 2% of their mean size.", "parts_in_r²SCAN_eV": {"initial_state": -0.91, "screening": -0.06}, "alignment_and_images_included_in_r²SCAN_eV": -0.64, "reference_sites_in_r²SCAN": [{"is_this_atom's": true, "share": 0.5, "neighbours": "4 C at 1.88 to 1.89 Å", "Bader_charge_e": 2.74, "shift_from_the_mean_eV": -0.02}, {"share": 0.5, "neighbours": "4 C at 1.89 to 1.90 Å", "Bader_charge_e": 2.73, "shift_from_the_mean_eV": 0.02}]}], "structure_in_r²SCAN": {"shape": "One H lies between the sites, with 3 Si at 1.82 to 1.85 Å and 1 Sc at 1.84 Å. One Sc lies on a 4-fold site of Si, with 1 H at 1.84 Å and 4 C at 2.12 to 2.16 Å. Those two atoms are 1.84 Å apart. The site of Si that holds Sc is of kind 1 of 2, which has 4 C at 1.88 to 1.89 Å in the perfect crystal.", "largest_force_eV_per_Å": 0.02, "triplet_above_the_closed_shell_at_this_structure_and_k_point_eV": 2.55, "nearest_and_most_shifted_atoms": {"columns": "atom, x, y and z (Å from the defect's middle), Bader charge (e), and initial-state shift (eV; C 1s, Sc 2p and Si 2p) from its own site in the perfect crystal, or for one of the defect's own atoms from its reference", "rows": ["H1 0.741 -0.426 0.345 -0.67 –", "Sc2 -0.741 0.426 -0.345 +1.70 -0.63", "Si3 0.743 -0.430 2.169 +2.74 -0.87", "Si4 2.257 0.430 -0.268 +2.75 -0.90", "Si5 0.752 -2.168 -0.271 +2.75 -0.91", "C6 -0.815 -1.586 -1.024 -2.64 -1.86", "C7 0.973 1.494 -1.024 -2.64 -1.87", "C8 -2.525 1.448 -0.988 -2.68 -1.75", "C9 -0.823 0.472 1.816 -2.65 -1.79", "C10 0.759 -2.258 1.633 -2.73 -0.90", "C11 2.336 0.470 1.637 -2.73 -0.89", "C12 2.333 -1.348 -0.942 -2.73 -0.90", "C13 -0.785 0.450 -3.401 -2.73 -0.51", "Si14 0.797 1.369 -2.819 +2.74 -0.88", "Si15 -0.790 -1.378 -2.820 +2.74 -0.87", "Si16 -2.359 1.356 -2.800 +2.73 -0.80", "C17 0.773 -3.995 -0.898 -2.73 -0.90"]}, "references": {"Sc_Si(-1)": "One Sc lies on a 4-fold site of Si, with 4 C at 2.11 to 2.14 Å. The site of Si that holds Sc is of kind 1 of 2, which has 4 C at 1.88 to 1.89 Å in the perfect crystal."}, "primitive_cell_Å": ["3.0779 0.0000 0.0000", "-1.5390 2.6655 0.0000", "0.0000 0.0000 10.0772"], "supercell_matrix": [[0, 4, 0], [2, -1, -1], [-5, -2, 0]], "nearest_image_Å": 12.3}, "run_times": ["r²SCAN relaxation in VASP, with core levels and a triplet's single point, 2 runs (160 to 161 atoms): 446 to 592 s each on 16 vCPUs (AMD EPYC, Intel Xeon).", "r²SCAN relaxation of the perfect cell in VASP, with core levels and Bader charges (160 atoms): 369 s on 16 vCPUs (AMD EPYC).", "r²SCAN single point in VASP, and its Bader charges in critic2, 3 runs (160 to 161 atoms): 177 to 231 s each on 16 vCPUs (AMD EPYC).", "r²SCAN single points without a core hole and with each, in VASP, from a semilocal warm-up, 4 runs (160 to 161 atoms): 379 to 2,693 s each on 16 vCPUs (AMD EPYC, Intel Xeon).", "HSE06 single point without a core hole, in VASP, from a semilocal warm-up, 3 runs (160 to 161 atoms): 411 to 651 s each on 16 vCPUs (AMD EPYC, Intel Xeon).", "HSE06 single point with a core hole, in VASP, from a semilocal warm-up, 8 runs (160 to 161 atoms): 397 to 755 s each on 16 vCPUs (AMD EPYC).", "PBEsol single points without a core hole and with each, in VASP, from a semilocal warm-up, 4 runs (160 to 161 atoms): 191 to 484 s each on 16 vCPUs (AMD EPYC).", "PBEsol single point without a core hole, in VASP, from a semilocal warm-up (160 atoms): 72 s on 16 vCPUs (AMD EPYC)."]}